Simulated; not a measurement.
{"material": "amorphous SiO₂/largely crystalline HfO₂ with an oxide layer of 75% Ga and 25% Sm", "family": "dipole layers between amorphous silica and largely crystalline hafnia", "design": {"dopant": "Ga", "codopant": "Sm", "share": 25}, "added_cations_1e14_per_cm2": {"Ga": 5.44, "Sm": 1.81}, "method": "Learned potentials made this structure. NEP89 quenched the two films, and PET-MAD relaxed them, and then, with every mass set to 25 u, melted the middle of the stack at 5000 K, held it at 3200 K for 4.5 ps, cooled it to 1400 K in 9 ps and then to 100 K, and relaxed it. r²SCAN in our DFT code at 500 eV (PAW, Γ point, dipole correction) then relaxed it for up to 12 steps, towards 0.12 eV/Å. Atoms tagged 0 stayed where the potentials put them, and those tagged 2 moved as one body. The undoped stacks' and crystalline oxides' values were calculated beforehand in our DFT code, with the same PAW files. A threshold shift is the vacuum step of a blank, which is the same stack with a layer of HfO₂, less this stack's. The learned potential is poor for open 4f shells, so it melted Y in place of Sm, and only the DFT relaxation tells the two apart. There Sm is trivalent, with its 4f electrons held in the core, so their levels are left out of the gap.", "check_against_measurements": "This method missed its check: for six elements, differences between mean shifts were 0.32 V off, where 0.25 was allowed and predicting no change gives 0.44. That supports a large change's direction, and not its size. The other quantities are unchecked. No measured shift was compared for Ga. No measured shift was compared for Sm.", "limits": "There is no silicon channel, gate metal or fixed charge, and the layer was put at the interface by hand. The potentials have no explicit long-range electrostatics. PET-MAD's energies favour large dipoles more than r²SCAN's do, so it probably exaggerates differences between layers. The slab's free faces can set its gap. The melt's height is fixed by an assumed volume for each oxide, which the added thickness mostly repeats.", "note": "This is one small glass. Its step scatters from glass to glass by 0.6 to 1.2 V, depending on the layer, so only the mean of many is a prediction. A state's shares are as our DFT code divides it among the atoms, and another division would give other shares.", "caution": "Some of these results are doubtful; see the notes after them.", "zero_of_the_shifts": "The blank only adds HfO₂ to HfO₂, which should shift nothing, yet its vacuum step lies 0.26 ± 0.05 V from that of the stack with no layer, for an unknown cause. So the zero of these shifts is unsure by about that much, and those from the blank were mostly more negative than the measured ones. This layer's mean shift is negative from the blank and positive from the stack with no layer, so the calculation doesn't show which way it moves a threshold.", "threshold_shift_of_all_cells_V": {"mean": -0.118, "standard_error": 0.086, "cells": 127, "mean_from_the_stack_with_no_layer": 0.145}, "r2SCAN": {"vacuum_step_hafnia_less_silica_eV": -1.141, "slab_gap_eV": 3.837, "highest_filled_state_shares": {"Si": 0.0, "O": 0.95, "Hf": 0.01, "Ga": 0.04, "Sm": 0.0}, "lowest_empty_state_shares": {"Si": 0.06, "O": 0.59, "Hf": 0.13, "Ga": 0.21, "Sm": 0.01}, "threshold_shift_V": -0.881, "largest_force_left_eV_per_angstrom": 0.072, "dopants": {"Ga": {"effective_coordination_number": 4.12, "oxygen_bond_angstrom": 1.864, "share_of_its_oxygens_on_Si": 0.39, "share_of_its_oxygens_on_Hf": 0.7}, "Sm": {"effective_coordination_number": 6.04, "oxygen_bond_angstrom": 2.388, "share_of_its_oxygens_on_Si": 0.38, "share_of_its_oxygens_on_Hf": 0.69}}, "Si_O_Si_bridges": 40, "oxygens_on_one_Si": 16, "O_O_bonds": 0}, "structure_from_the_learned_potentials": {"cell_angstrom": [10.5, 10.5, 29.0], "elements": "Si O Si O Si O Si Si O O O Si O Si O O O Si O O O O Si O Si O O O O Si O O O O O O Si Si Si Si Si O O O O O Si O O O O O O O O O Si O O O Si Si O O O Si O Si O O Si Si O O Hf Hf O O Hf O Hf O O O O Hf Hf O Hf O Hf O O Hf O O O O O Hf O Hf O O O O Hf O O O O Hf O O Hf O O Hf Hf O O Hf O Hf Hf O Hf O O O Hf O O O Hf O O O O O O Hf Hf O O Ga Ga O O O O O Sm O Sm Ga O Ga Ga O O O Ga O", "tags": "01010000111111011111110110011001001011101000011110000010000101001101001012122112212112211222111221112121111122121111221112221212122122122212122211111111111111111111", "positions_angstrom": [[3.743, 9.258, 7.374], [9.717, 1.105, 16.445], [0.996, 9.025, 6.533], [3.408, 3.362, 12.985], [5.669, 6.847, 7.54], [3.729, 0.395, 7.588], [1.188, 6.043, 6.213], [9.689, 3.949, 5.982], [8.506, 9.061, 12.609], [2.15, 8.528, 12.476], [10.204, 4.019, 12.658], [8.785, 1.295, 9.462], [1.342, 7.457, 10.281], [2.887, 4.105, 11.605], [6.398, 7.084, 8.965], [7.051, 3.962, 12.99], [7.444, 1.983, 17.693], [0.359, 3.913, 14.19], [0.114, 4.768, 10.118], [8.884, 0.012, 10.444], [0.633, 2.344, 14.343], [1.631, 3.15, 11.16], [3.985, 4.706, 6.335], [3.288, 1.712, 15.104], [3.684, 1.773, 13.524], [5.349, 4.508, 5.409], [6.988, 3.467, 7.243], [6.063, 2.396, 10.867], [1.596, 4.779, 14.735], [10.188, 5.199, 8.648], [9.614, 4.097, 7.609], [8.247, 1.206, 12.71], [8.946, 6.193, 8.932], [3.477, 3.138, 6.573], [2.436, 5.691, 12.041], [4.702, 2.614, 8.655], [8.022, 1.298, 16.308], [6.73, 5.555, 12.56], [5.387, 3.437, 9.879], [4.295, 1.884, 7.27], [0.027, 3.514, 11.127], [2.595, 9.152, 6.225], [4.532, 5.652, 7.585], [8.241, 4.316, 5.276], [0.747, 9.041, 8.143], [5.239, 1.476, 13.405], [1.536, 7.114, 11.862], [7.508, 6.14, 11.244], [0.17, 10.496, 12.557], [8.18, 1.117, 6.238], [0.695, 7.567, 5.866], [9.844, 1.242, 8.248], [0.072, 10.287, 6.044], [0.232, 5.026, 5.396], [1.708, 10.063, 10.451], [2.716, 5.594, 5.81], [6.854, 4.629, 6.091], [5.634, 1.477, 6.458], [7.288, 1.22, 8.649], [4.079, 4.205, 10.542], [9.772, 1.103, 6.596], [9.044, 10.484, 12.071], [5.046, 8.304, 7.038], [3.22, 8.6, 8.767], [6.551, 4.563, 9.514], [7.408, 5.966, 9.615], [6.85, 6.189, 6.601], [1.735, 8.795, 9.417], [0.929, 5.877, 7.824], [10.278, 2.436, 5.798], [1.728, 10.086, 12.089], [7.044, 1.832, 7.153], [1.445, 7.24, 17.239], [3.066, 3.043, 21.711], [2.536, 8.676, 16.327], [1.817, 6.534, 23.297], [5.921, 4.789, 23.721], [9.281, 4.805, 20.185], [2.773, 9.982, 19.557], [0.671, 4.785, 23.724], [1.818, 3.037, 23.297], [4.184, 1.225, 19.947], [8.316, 3.036, 21.711], [4.235, 4.73, 20.014], [9.831, 3.256, 18.174], [9.729, 8.285, 22.193], [7.068, 3.037, 23.298], [6.677, 7.613, 17.317], [2.979, 3.067, 19.537], [0.673, 8.285, 23.717], [4.48, 8.289, 22.193], [5.595, 10.038, 21.908], [4.609, 2.864, 18.021], [5.353, 4.952, 17.796], [3.916, 4.608, 16.264], [0.673, 1.287, 23.72], [8.315, 6.54, 21.711], [6.99, 1.495, 20.099], [8.93, 9.517, 18.031], [7.774, 4.29, 14.934], [3.114, 4.79, 23.669], [8.148, 6.466, 19.59], [0.343, 6.533, 21.908], [1.379, 9.814, 15.192], [4.193, 8.389, 20.084], [1.903, 2.75, 17.572], [7.827, 9.984, 19.694], [6.158, 10.142, 18.507], [0.346, 3.037, 21.907], [3.064, 10.036, 21.709], [1.67, 8.173, 19.755], [9.73, 4.785, 22.194], [1.858, 4.904, 19.125], [5.218, 5.855, 12.839], [0.297, 1.461, 18.346], [1.73, 1.419, 19.786], [8.365, 1.29, 23.669], [1.816, 10.035, 23.294], [0.062, 8.29, 18.44], [9.496, 1.223, 19.895], [6.924, 8.124, 19.863], [9.73, 1.288, 22.193], [5.922, 1.287, 23.722], [7.066, 6.538, 23.296], [8.276, 3.085, 19.523], [3.115, 8.287, 23.668], [2.963, 6.543, 19.627], [3.114, 1.289, 23.662], [9.458, 8.234, 20.134], [8.362, 4.788, 23.666], [4.48, 4.788, 22.194], [3.528, 7.604, 15.13], [8.365, 8.288, 23.669], [8.314, 10.039, 21.712], [9.119, 7.577, 13.669], [5.594, 3.038, 21.909], [3.065, 6.538, 21.711], [5.923, 8.29, 23.72], [9.724, 4.517, 15.267], [0.341, 10.036, 21.907], [7.699, 6.167, 13.781], [4.482, 1.287, 22.192], [7.068, 10.038, 23.298], [5.594, 6.539, 21.906], [1.164, 10.058, 18.075], [5.711, 1.409, 18.769], [6.678, 2.108, 12.531], [7.378, 10.402, 15.88], [4.376, 6.659, 18.189], [9.411, 2.518, 10.446], [9.532, 6.523, 18.105], [3.715, 9.428, 17.797], [3.602, 5.682, 14.332], [7.771, 2.371, 15.132], [0.509, 4.995, 17.331], [0.418, 0.76, 15.05], [9.177, 8.103, 15.505], [5.423, 8.382, 18.516], [3.35, 2.896, 16.424], [2.737, 0.687, 12.717], [0.203, 6.887, 12.732], [6.984, 4.757, 19.059], [7.846, 8.794, 16.595], [6.596, 4.899, 16.288]]}, "structure_after_r2SCAN": {"cell_angstrom": [10.5, 10.5, 29.0], "elements": "Si O Si O Si O Si Si O O O Si O Si O O O Si O O O O Si O Si O O O O Si O O O O O O Si Si Si Si Si O O O O O Si O O O O O O O O O Si O O O Si Si O O O Si O Si O O Si Si O O Hf Hf O O Hf O Hf O O O O Hf Hf O Hf O Hf O O Hf O O O O O Hf O Hf O O O O Hf O O O O Hf O O Hf O O Hf Hf O O Hf O Hf Hf O Hf O O O Hf O O O Hf O O O O O O Hf Hf O O Ga Ga O O O O O Sm O Sm Ga O Ga Ga O O O Ga O", "tags": "01010000111111011111110110011001001011101000011110000010000101001101001012122112212112211222111221112121111122121111221112221212122122122212122211111111111111111111", "positions_angstrom": [[3.743, 9.258, 7.374], [9.476, 0.837, 16.082], [0.996, 9.025, 6.533], [3.373, 3.197, 12.956], [5.669, 6.847, 7.54], [3.729, 0.395, 7.588], [1.188, 6.043, 6.213], [9.689, 3.949, 5.982], [8.423, 8.89, 12.439], [2.104, 8.377, 12.445], [10.112, 3.88, 12.57], [8.769, 1.256, 9.442], [1.382, 7.334, 10.222], [2.871, 3.987, 11.59], [6.398, 7.084, 8.965], [6.995, 3.853, 12.924], [7.263, 1.681, 17.451], [0.2, 3.734, 14.1], [0.114, 4.711, 10.094], [8.894, -0.07, 10.366], [0.633, 2.202, 14.284], [1.614, 3.048, 11.103], [3.985, 4.706, 6.335], [3.398, 1.449, 14.981], [3.67, 1.585, 13.399], [5.349, 4.508, 5.409], [6.988, 3.467, 7.243], [6.182, 2.365, 10.799], [1.383, 4.671, 14.646], [10.188, 5.199, 8.648], [9.614, 4.097, 7.609], [8.24, 1.055, 12.666], [8.946, 6.193, 8.932], [3.477, 3.138, 6.573], [2.399, 5.546, 12.01], [4.702, 2.614, 8.655], [7.795, 1.067, 16.018], [6.662, 5.453, 12.506], [5.417, 3.403, 9.881], [4.295, 1.884, 7.27], [0.017, 3.43, 11.062], [2.595, 9.152, 6.225], [4.532, 5.652, 7.585], [8.241, 4.316, 5.276], [0.747, 9.041, 8.143], [5.186, 1.232, 13.124], [1.525, 6.96, 11.811], [7.516, 6.097, 11.254], [0.084, 10.349, 12.589], [8.18, 1.117, 6.238], [0.695, 7.567, 5.866], [9.844, 1.242, 8.248], [0.072, 10.287, 6.044], [0.232, 5.026, 5.396], [1.587, 9.944, 10.463], [2.716, 5.594, 5.81], [6.854, 4.629, 6.091], [5.634, 1.477, 6.458], [7.288, 1.22, 8.649], [4.091, 4.1, 10.565], [9.772, 1.103, 6.596], [8.973, 10.325, 11.983], [5.046, 8.304, 7.038], [3.22, 8.6, 8.767], [6.533, 4.573, 9.501], [7.406, 5.961, 9.612], [6.85, 6.189, 6.601], [1.721, 8.712, 9.406], [0.929, 5.877, 7.824], [10.278, 2.436, 5.798], [1.667, 9.916, 12.089], [7.044, 1.832, 7.153], [1.301, 6.944, 17.012], [2.885, 2.64, 21.484], [2.316, 8.485, 16.128], [1.636, 6.132, 23.07], [5.739, 4.386, 23.494], [9.102, 4.398, 19.958], [2.581, 9.599, 19.356], [0.49, 4.382, 23.497], [1.637, 2.634, 23.07], [3.99, 0.817, 19.752], [8.134, 2.633, 21.485], [4.098, 4.316, 19.768], [9.672, 2.834, 17.972], [9.548, 7.882, 21.966], [6.886, 2.634, 23.071], [6.42, 7.411, 16.826], [2.723, 2.657, 19.355], [0.492, 7.882, 23.491], [4.299, 7.886, 21.966], [5.414, 9.636, 21.681], [4.414, 2.433, 17.837], [5.063, 4.532, 17.724], [3.278, 4.324, 16.518], [0.492, 0.884, 23.493], [8.133, 6.137, 21.484], [6.81, 1.109, 19.86], [8.766, 9.233, 17.784], [7.497, 4.146, 14.896], [2.933, 4.387, 23.443], [8.028, 6.059, 19.364], [0.162, 6.13, 21.681], [1.285, 9.71, 14.984], [4.009, 8.006, 19.871], [1.682, 2.279, 17.421], [7.653, 9.599, 19.462], [6.002, 9.776, 18.271], [0.164, 2.634, 21.68], [2.883, 9.633, 21.483], [1.464, 7.784, 19.533], [9.549, 4.382, 21.967], [1.68, 4.512, 19.058], [5.146, 5.729, 12.738], [0.068, 1.028, 18.084], [1.5, 0.996, 19.578], [8.184, 0.888, 23.442], [1.635, 9.632, 23.068], [-0.14, 7.92, 18.18], [9.3, 0.802, 19.665], [6.752, 7.685, 19.491], [9.549, 0.885, 21.967], [5.741, 0.884, 23.496], [6.885, 6.135, 23.069], [8.116, 2.682, 19.27], [2.934, 7.884, 23.441], [2.775, 6.205, 19.425], [2.933, 0.886, 23.436], [9.269, 7.862, 19.89], [8.18, 4.385, 23.439], [4.299, 4.385, 21.967], [3.355, 7.432, 14.962], [8.184, 7.885, 23.443], [8.133, 9.636, 21.485], [9.02, 7.385, 13.49], [5.413, 2.635, 21.682], [2.884, 6.135, 21.484], [5.742, 7.887, 23.493], [9.491, 4.206, 15.155], [0.16, 9.633, 21.681], [7.577, 6.021, 13.787], [4.301, 0.884, 21.965], [6.887, 9.634, 23.072], [5.412, 6.136, 21.679], [1.0, 9.656, 17.813], [5.508, 1.01, 18.562], [6.681, 1.983, 12.493], [7.143, 10.186, 15.569], [4.246, 6.311, 18.02], [9.378, 2.458, 10.418], [9.361, 6.16, 17.849], [3.552, 9.094, 17.61], [3.663, 5.403, 14.464], [7.438, 2.211, 14.918], [0.543, 4.634, 17.044], [0.167, 0.532, 14.661], [9.112, 7.976, 15.294], [5.26, 8.018, 18.188], [3.144, 2.516, 16.335], [2.654, 0.555, 12.629], [0.136, 6.746, 12.592], [6.866, 4.403, 18.688], [7.65, 8.605, 16.305], [5.859, 4.584, 15.865]]}, "notes_on_the_results": {"known_limit": "Where our DFT code holds a lanthanide's 4f shell in the core, it uses pslibrary's PAW files with an added f projector. That projector was set by agreement with VASP, so a repeat in VASP isn't wholly independent. "}, "run_times": ["melt and quench of 2 cells with the learned potential PET-MAD, 64 runs (164 atoms): 2,119 to 5,181 s each on 4 vCPUs (AMD EPYC, Intel Xeon).", "r²SCAN relaxation in our DFT code, 128 runs (164 atoms): 123 to 855 s each on 16 vCPUs (AMD EPYC, Intel Xeon).", "HSE06 single point in our DFT code, 4 runs (164 atoms): 440 to 937 s each on 16 vCPUs (AMD EPYC, Intel Xeon)."]}